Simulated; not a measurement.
{"formula": "LaAgSb2", "space_group": "P4/nmm", "property": "phonon spectrum", "method": {"name": "harmonic phonons by finite displacements in r²SCAN+rVV10", "program": "The DFT code for the forces and phonopy 4.13 for the interpolation, with our own scripts for the force constants and sums", "known_error": "In our tests on crystals that r²SCAN makes metals without moments, the entropy at 298 K was typically 2% from the measured one and at worst 13% too low (13 crystals), the highest optical frequency at Γ, without any longitudinal shift, typically 4% and at worst 14% (14), and the zone's boundary wasn't tested."}, "notes": ["The force constants are from frozen waves at 7 distinct wavevectors, on a superlattice that is at least 12 Å across. The softest waves were calculated again with more k-points.", "The electrons are smeared by 0.15 eV, which weakens any anomaly that comes from the Fermi surface.", "The sums over the modes are given whether or not the crystal survives to each temperature, and leave out anharmonicity, thermal expansion and the electrons' part.", "The k-points can move a metal's low modes far: in our tests a denser mesh raised one by half in one metal, and made a large imaginary one real in another.", "An instability that the Fermi surface causes between the calculated wavevectors could be missed, as could a weak one to a uniform strain.", "The Debye temperature is that of a Debye spectrum with the same mean frequency, and can lie far from the usual one, which rests on the sound waves.", "The dispersion's lines are in the reciprocal axes of the conventional cell, and run from Γ up to the wave that doubles the primitive cell. A point with * is interpolated, which is least sure for the lowest branches, and can make a real mode imaginary.", "The values leave out spin–orbit coupling."], "values": {"has_imaginary_modes": false, "highest_frequency_cm-1": 159, "optical_frequencies_at_gamma_cm-1": [37, 37, 58, 58, 60, 60, 78, 89, 89, 95, 98, 98, 103, 108, 124, 129, 137, 137, 140, 156, 156], "frequencies_at_zone_boundary_cm-1": {"Z": [23, 23, 34, 34, 48, 51, 58, 58, 64, 64, 88, 88, 96, 98, 98, 105, 114, 120, 135, 139, 139, 141, 156, 156], "X": [52, 52, 68, 68, 82, 82, 86, 86, 96, 96, 110, 110, 115, 115, 125, 125, 129, 129, 134, 134, 139, 139, 154, 154], "R": [54, 54, 68, 68, 77, 77, 86, 86, 96, 96, 111, 111, 115, 115, 127, 127, 130, 130, 134, 134, 137, 137, 153, 153], "M": [60, 60, 68, 68, 71, 71, 74, 74, 84, 84, 93, 93, 100, 100, 112, 112, 118, 118, 139, 139, 154, 154, 159, 159], "A": [61, 61, 68, 68, 73, 73, 74, 74, 79, 79, 88, 88, 108, 108, 108, 108, 115, 115, 139, 139, 153, 153, 159, 159]}, "dispersion_cm-1": {"(ζ, 0, 0)": {"ζ = 0": [0, 0, 0, 37, 37, 58, 58, 59, 59, 78, 89, 89, 95, 98, 98, 103, 108, 124, 129, 137, 137, 140, 156, 156], "ζ = 1/8*": [21, 25, 38, 50, 55, 63, 64, 65, 66, 77, 88, 92, 95, 97, 103, 104, 110, 125, 129, 137, 139, 141, 154, 156], "ζ = 1/4*": [40, 46, 57, 62, 64, 78, 79, 81, 83, 89, 92, 96, 98, 100, 103, 116, 117, 128, 128, 135, 135, 149, 149, 156], "ζ = 3/8*": [50, 55, 60, 69, 70, 83, 87, 90, 92, 93, 104, 108, 109, 110, 111, 125, 128, 130, 132, 133, 134, 141, 154, 155], "ζ = 1/2": [52, 52, 68, 68, 82, 82, 86, 86, 96, 96, 110, 110, 115, 115, 125, 125, 129, 129, 134, 134, 139, 139, 154, 154]}, "(ζ, ζ, 0)": {"ζ = 0": [0, 0, 0, 37, 37, 58, 58, 59, 59, 78, 89, 89, 95, 98, 98, 103, 108, 124, 129, 137, 137, 140, 156, 156], "ζ = 1/8*": [28, 28, 51, 58, 58, 60, 64, 74, 76, 82, 87, 95, 96, 97, 106, 107, 112, 126, 128, 137, 140, 141, 154, 155], "ζ = 1/4*": [50, 50, 55, 64, 65, 71, 80, 83, 83, 94, 95, 98, 110, 110, 111, 117, 125, 128, 131, 134, 140, 150, 151, 154], "ζ = 3/8*": [55, 57, 64, 68, 74, 76, 78, 78, 91, 92, 93, 94, 99, 111, 112, 114, 122, 125, 135, 137, 149, 154, 155, 156], "ζ = 1/2": [60, 60, 68, 68, 71, 71, 74, 74, 84, 84, 93, 93, 100, 100, 112, 112, 118, 118, 139, 139, 154, 154, 159, 159]}, "(0, 0, ζ)": {"ζ = 0": [0, 0, 0, 37, 37, 58, 58, 59, 59, 78, 89, 89, 95, 98, 98, 103, 108, 124, 129, 137, 137, 140, 156, 156], "ζ = 1/8*": [7, 7, 13, 38, 38, 56, 56, 61, 61, 75, 89, 89, 95, 98, 98, 104, 109, 124, 130, 137, 137, 140, 156, 156], "ζ = 1/4*": [14, 14, 26, 38, 38, 56, 56, 63, 63, 69, 88, 88, 95, 98, 98, 104, 111, 122, 133, 138, 138, 141, 156, 156], "ζ = 3/8*": [20, 20, 36, 36, 38, 57, 57, 60, 64, 64, 88, 88, 95, 98, 98, 105, 113, 121, 135, 138, 138, 141, 156, 156], "ζ = 1/2": [23, 23, 34, 34, 48, 51, 58, 58, 64, 64, 88, 88, 96, 98, 98, 105, 114, 120, 135, 139, 139, 141, 156, 156]}}, "density_of_states": {"bin_width_cm-1": 10, "percent_of_modes": [0, 0, 0, 1, 3, 7, 7, 10, 10, 11, 8, 9, 9, 11, 4, 10]}, "mean_frequency_cm-1": 102, "mean_frequency_by_element_cm-1": {"La": 108, "Ag": 87, "Sb": 106}, "debye_temperature_of_the_mean_frequency_K": 196, "widest_gap_cm-1": 0, "zero_point_energy_meV_per_atom": 19.0, "vibrational_free_energy_meV_per_atom": {"50 K": 18, "100 K": 11, "200 K": -18, "298 K": -58, "600 K": -227, "1000 K": -512}, "vibrational_entropy_J_per_K_mol_atoms": {"50 K": 7.2, "100 K": 19.2, "200 K": 34.8, "298 K": 44.4, "600 K": 61.7, "1000 K": 74.3}, "isochoric_heat_capacity_J_per_K_mol_atoms": {"50 K": 13.1, "100 K": 20.7, "200 K": 23.8, "298 K": 24.4, "600 K": 24.8, "1000 K": 24.9}, "isochoric_specific_heat_at_298_K_J_per_g_K": 0.199, "mean_on_site_force_constant_N_per_m": {"La": 103, "Ag": 54, "Sb": 89}, "rms_displacement_along_one_axis_at_298_K_Å": {"La": 0.083, "Ag": 0.114, "Sb": 0.093}, "rms_displacement_along_one_axis_at_0_K_Å": {"La": 0.035, "Ag": 0.045, "Sb": 0.039}, "rms_displacement_by_axis_at_298_K_Å": {"La": {"c": 0.088, "perpendicular to c": 0.08}, "Ag": {"c": 0.106, "perpendicular to c": 0.118}, "Sb": {"c": 0.099, "perpendicular to c": 0.089}}}, "measured": ["Measured: Debye temperature 260 K (layered tetragonal Sb-square-net structure, single crystal, calorimetric, relaxation calorimetry).", "Measured: highest zone-centre phonon 151 cm⁻¹ (single crystal, 295 K, Raman)."], "structure": {"origin_choice": 2, "cell": {"a": 4.388, "c": 10.976}, "sites": [["La", "2c", 0.25, 0.25, 0.2612], ["Ag", "2a", 0.75, 0.25, 0], ["Sb", "2b", 0.75, 0.25, 0.5], ["Sb", "2c", 0.25, 0.25, 0.832]], "relaxed_in": "r²SCAN+rVV10", "starting_structure": "a calculated one from the Materials Project"}, "ground_state": {"method": "r²SCAN+rVV10", "program": "dft", "energy_above_hull_meV_per_atom": 0, "magnetic_order": "none"}, "notes_on_the_results": {"notes": ["The zone's boundary is listed only where a wave doubles the cell. The softest mode there has 44% of its kinetic energy on Sb, 30% on Ag and 26% on La, and moves the atoms mostly perpendicular to c. Ag moves furthest.", "The spectrum has no gap wider than 6 cm⁻¹."]}, "run_times": {"this_property": ["r²SCAN+rVV10 single point (8 atoms, 512 k-points): 35 s on 4 vCPUs (Intel Xeon).", "r²SCAN+rVV10 single point, 34 runs: from 14 s (8 atoms, 1,024 k-points) to 5.8 min (32 atoms, 128 k-points) on 16 vCPUs, summing to 70 min.", "phonopy, phonon spectrum and thermal properties from given force constants (8 atoms): 1 s on 4 vCPUs (AMD EPYC).", "phonopy, phonon density of states from given force constants (8 atoms): 2 s on 4 vCPUs (AMD EPYC).", "phonopy, phonon dispersion from given force constants (8 atoms): 2 s on 4 vCPUs (AMD EPYC).", "Together these used 19 vCPU-hours."]}}